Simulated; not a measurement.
{"formula": "Sr2Pd3In5", "space_group": "Cmc2_1", "property": "electric field gradients and quadrupole couplings", "method": {"name": "r²SCAN", "program": "our DFT code", "known_error": "In our tests on 74 crystals, 83 quadrupole couplings of various elements lay typically 10% from the measured ones, and within 25% four times in five, though small ones can be far off."}, "notes": ["The gradients are for atoms at rest. Vzz is the tensor's principal value of largest size. A coupling is the size of eQVzz/h, for the isotope's tabulated quadrupole moment Q (Stone, IAEA, INDC(NDS)-0833, 2021). A site's number counts its element's sites in the structure's order.", "Spin–orbit coupling is left out, which can move the gradients at and beside In. In our tests it moved some heavy elements' by next to nothing, and Bi's in Bi₂Se₃ by over half."], "caution": "Some of these results are doubtful; see the notes after them.", "structure": {"cell": {"a": 4.633, "b": 26.833, "c": 7.502}, "sites": [["Sr", "4a", 0, 0.0241, 0], ["Sr", "4a", 0, 0.3246, 0.0718], ["Pd", "4a", 0, 0.1095, 0.7517], ["Pd", "4a", 0, 0.271, 0.5873], ["Pd", "4a", 0, 0.4495, 0.7894], ["In", "4a", 0, 0.0994, 0.3752], ["In", "4a", 0, 0.2059, 0.8846], ["In", "4a", 0, 0.2106, 0.2803], ["In", "4a", 0, 0.3732, 0.5238], ["In", "4a", 0, 0.4477, 0.1713]], "relaxed_in": "r²SCAN", "starting_structure": "a calculated one from the Alexandria database"}, "values": {"sites": {"Sr1": {"Vzz_1e21_V_per_m2": 2.7, "asymmetry": 0.22, "isotope": "87Sr", "quadrupole_coupling_size_MHz": 19.9, "highest_NQR_line_MHz": 3.3}, "Sr2": {"Vzz_1e21_V_per_m2": 4.96, "asymmetry": 0.53, "isotope": "87Sr", "quadrupole_coupling_size_MHz": 36.6, "highest_NQR_line_MHz": 5.96}, "Pd1": {"Vzz_1e21_V_per_m2": 8.9, "asymmetry": 0.28, "isotope": "105Pd", "quadrupole_coupling_size_MHz": 142, "highest_NQR_line_MHz": 42.0}, "Pd2": {"Vzz_1e21_V_per_m2": -2.79, "asymmetry": 0.89, "isotope": "105Pd", "quadrupole_coupling_size_MHz": 44.5, "highest_NQR_line_MHz": 12.0}, "Pd3": {"Vzz_1e21_V_per_m2": -4.27, "asymmetry": 0.43, "isotope": "105Pd", "quadrupole_coupling_size_MHz": 68.1, "highest_NQR_line_MHz": 19.8}, "In1": {"Vzz_1e21_V_per_m2": 9.07, "asymmetry": 0.82, "Vzz_axis": "at 88° to its shortest bond (to Pd)", "isotope": "115In", "quadrupole_coupling_size_MHz": 169, "highest_NQR_line_MHz": 26.6}, "In2": {"Vzz_1e21_V_per_m2": -6.32, "asymmetry": 0.39, "Vzz_axis": "at 41° to its shortest bond (to Pd)", "isotope": "115In", "quadrupole_coupling_size_MHz": 118, "highest_NQR_line_MHz": 19.4}, "In3": {"Vzz_1e21_V_per_m2": 8.17, "asymmetry": 0.78, "Vzz_axis": "at 89° to its shortest bond (to Pd)", "isotope": "115In", "quadrupole_coupling_size_MHz": 152, "highest_NQR_line_MHz": 24.1}, "In4": {"Vzz_1e21_V_per_m2": -9.41, "asymmetry": 0.56, "Vzz_axis": "at 21° to its shortest bond (to Pd)", "isotope": "115In", "quadrupole_coupling_size_MHz": 176, "highest_NQR_line_MHz": 28.5}, "In5": {"Vzz_1e21_V_per_m2": 5.8, "asymmetry": 0.56, "Vzz_axis": "towards a neighbouring Pd", "isotope": "115In", "quadrupole_coupling_size_MHz": 108, "highest_NQR_line_MHz": 17.6}}}, "ground_state": {"method": "r²SCAN", "program": "our DFT code", "energy_above_hull_meV_per_atom": 45, "magnetic_order": "none"}, "notes_on_the_results": {"notes": ["By Löwdin's projections, In1's p orbital along the axis of Vzz holds 0.58 electrons, and the two across it 0.70 each on average; In3's p orbital along the axis of Vzz holds 0.61 electrons, and the two across it 0.72 each on average; In4's p orbital along the axis of Vzz holds 0.69 electrons, and the two across it 0.58 each on average. These counts move charge from anions to cations, so they compare only between sites with like neighbours, and to about 0.03 electron. In our tests an imbalance of under 0.2 electron followed the gradient poorly.", "The gradient at Pd1, Pd2 and Pd3 is what is left of large parts that cancel. In our repeats of gradients over 0.3 × 10²¹ V/m² that passed our other checks, our DFT code's and VASP's sizes differed by over a quarter at 3 of 36 sites of Pd and 12 of 55 of Pt.", "At Sr1, Sr2, Pd1, Pd2 and Pd3, a coarser mesh of k-points may change the gradient by up to a quarter, or by 0.04 × 10²¹ V/m² where it is small.", "Where the asymmetry is near 1, Vzz's sign and axis say little.", "The remaining notes are on the crystal's structure and ground state.", "Another structure of this formula, one from Alexandria in space group Ibam, lies 12 meV per atom below the crystal."]}, "run_times": {"this_property": ["Our DFT code, r²SCAN single point with electric field gradients, 2 runs (20 atoms): 58 s (288 k-points) and 1.8 min (450 k-points) on 16 vCPUs (Intel Xeon).", "Our DFT code, r²SCAN single point (20 atoms, 288 k-points): 1.9 min on 16 vCPUs (Intel Xeon).", "Together these used 74 vCPU-minutes."]}}